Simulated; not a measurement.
{"formula": "ZnTaO3F", "space_group": "P-1", "property": "point defect", "of": {"defect": "F vacancy"}, "method": {"name": "DD-RSH-CAM supercell at one k-point, with the atoms held where r²SCAN left them after a search in PBEsol, and corrected for its size", "program": "VASP 6.6.1, with our DFT code for the band gap and the permittivities, and pydefect 0.10.1 for the correction", "known_error": "Seven anion vacancies' levels were 0.2 eV from measured ones on average."}, "notes": ["Charges from +1 to −3 were calculated, in a supercell of 72 atoms whose images lie 9.9 Å apart. There, at one mean-value k-point, away from Γ, VASP relaxed 13 defect structures with PBEsol, and then, with r²SCAN, the best at each charge that the defect held. A relaxation stops, often at its first step in the second functional, once it is predicted to gain under 4 meV more in the first or 8 meV in the second, and that gain is counted. One that runs out of steps may have up to 50 meV left. The size correction (after Kumagai and Oba) uses a static permittivity of 8.0 to 17.6 by axis.", "Only the nearest neighbours are listed, so longer bonds may be left out.", "The remaining notes are on the crystal's structure and ground state.", "In a wide-gap oxide of Ti, V, Nb, Ta, Mo or W, the gap in r²SCAN is typically 0 to 15% below the measured edge of absorption, by our tests."], "caution": "Some of these results are doubtful; see the notes after them.", "values": {"host_band_gap_eV": 7.91, "stable_charges": [1, -1], "further_charges_may_be_stable": true, "transition_levels": [{"charges": "+1/-1", "above_valence_band_eV": 6.12, "below_conduction_band_eV": 1.79}]}, "structure": {"cell": {"a": 3.788, "b": 6.655, "c": 6.503, "alpha": 69.05, "beta": 88.51, "gamma": 87.3}, "sites": [["Zn", "2i", 0.1253, 0.3488, 0.2076], ["Ta", "2i", 0.2494, 0.1603, 0.7856], ["O", "2i", 0.212, 0.384, 0.9021], ["O", "2i", 0.2431, 0.3097, 0.4955], ["O", "2i", 0.2504, 0.9191, 0.1417], ["F", "2i", 0.2679, 0.8665, 0.739]], "relaxed_in": "r²SCAN", "starting_structure": "a calculated one from the Open Quantum Materials Database"}, "ground_state": {"method": "r²SCAN", "program": "our DFT code", "energy_above_hull_meV_per_atom": 33, "magnetic_order": "none"}, "notes_on_the_results": {"notes": ["VASP then ran DD-RSH-CAM on five of the defect's structures and on the perfect cell, with the atoms held. Those are the states that were stable in r²SCAN or might become so, and the hybrid hasn't tested any other charge. The valence-band top is the perfect cell's highest level, moved by r²SCAN's step from its k-point to the true top, and the gap of 7.9 eV is DD-RSH-CAM's by our DFT code. These values leave out spin–orbit coupling, which narrows the ground state's gap by 0.02 eV. DD-RSH-CAM's share of exact exchange falls from 100% at short range to 28% at long range, which is the inverse of the crystal's electronic permittivity, and is half way between at 0.3 Å. Where a band edge is made of d levels whose shell isn't full, DD-RSH-CAM's gap can be far too wide: by 1 to 3 eV in the monoxides from MnO to NiO (Liu et al., 2020, J. Phys.: Condens. Matter 32, 015502). In our tests it is 0.7 eV too wide in TiO₂, whose shell is empty, and in LiCoO₂, whose cobalt has no moment, it is 6.5 eV where HSE06 gives 4.2.", "The study in r²SCAN has these doubts. A charge more negative than −1 would be unusual for this defect, and isn't counted. Whether a charge more negative than −1 is stable isn't known, since that turns on an energy that this method can't give. The hybrid ran only on its structures, so a level beside a charge of −2 isn't settled here either.", "As the Fermi level rises through the gap, the defect's charge seems to go from +1 to −1, then −2, then −3. (+1/−1) lies 6.12 eV above the valence-band top and 1.79 eV below the conduction-band bottom. It takes more than one electron at once (negative U), and there the charge 0 lies 0.36 eV higher. (−1/−2) isn't settled, and came out 6.80 eV above the valence-band top and 1.12 eV below the conduction-band bottom. (−2/−3) isn't settled, and came out 7.49 eV above the valence-band top and 0.42 eV below the conduction-band bottom.", "Counting from the valence-band top, the study from r²SCAN's energies, in HSE06's gap of 6.0 eV, has (+1/−1) at 4.59 eV; (−1/−2) at 5.41 eV; (−2/−3) at 5.87 eV. That puts (+1/−1) 1.38 eV, (−1/−2) 0.56 eV and (−2/−3) 0.11 eV below HSE06's conduction-band bottom. Not all of that study's levels are settled.", "At a charge of +1, its nearest Zn (at first 2.05 Å away) moves about 0.85 Å outwards, and its nearest Ta (at first 2.08 Å away) moves about 0.2 Å outwards. At a charge of −1, one Zn atom nearby moves 1.0 Å towards the site, and then has 3 O at 2.01 to 2.38 Å. At a charge of −2, with one unpaired electron and 73% of the atoms' spin on one Ta, one Zn atom nearby moves 1.1 Å towards the site, and then has 2 O at 1.94 to 2.06 Å, while one other Zn atom moves 0.7 Å towards the site. At a charge of −3, one Zn atom nearby moves 1.1 Å towards the site, and then has 2 O at 1.96 to 2.19 Å, while one other Zn atom moves 0.8 Å towards the site.", "At a charge of −3, DD-RSH-CAM leaves a force of 0.9 eV/Å, net of any in the perfect cell, on an atom, so that state might gain up to some tenths of an eV by relaxing.", "At a charge of −2 or −3 the defect has more electrons than its kind usually holds. The extra electrons may be trapped on the host's atoms beside it, and no run shows whether they would be lower if trapped far away."]}, "run_times": {"this_property": ["Our DFT code, r²SCAN DFPT permittivity and Born charges with their ground state (12 atoms, 54 k-points, further k-points of its own for the field's response): 11 s on 16 vCPUs (AMD EPYC).", "Our DFT code, RPA@r²SCAN dielectric matrix at one q-point with its ground state (12 atoms, 4 k-points, 638 empty bands, 150 eV screening cutoff): 11 s on 16 vCPUs (AMD EPYC).", "Our DFT code, DD-RSH-CAM single point (12 atoms, 45 k-points): 43 s on 16 vCPUs (AMD EPYC).", "Our DFT code, DD-RSH-CAM's screened stand-in single point with band energies (12 atoms, 45 k-points, bands at 8 k-points): 1.7 min on 16 vCPUs (AMD EPYC).", "Our DFT code, r²SCAN single point (12 atoms, 54 k-points): 10 s on 4 vCPUs (AMD EPYC).", "Our DFT code, HSE06 single point with band energies (12 atoms, 45 k-points, bands at 8 k-points): 94 s on 16 vCPUs (AMD EPYC).", "Our DFT code, r²SCAN single point with band energies (12 atoms, 128 k-points, bands at 4 k-points): 14 s on 4 vCPUs (AMD EPYC).", "Our DFT code, r²SCAN DFPT Γ-point phonons, permittivity and Born charges with their ground state (12 atoms, 54 k-points, further k-points of its own for the field's response): 24 s on 16 vCPUs (AMD EPYC).", "pydefect, finite-size charge corrections, 18 runs: 2 to 3 s each on 4 vCPUs, summing to 39 s.", "Its runs, timed or not, include those on the perfect crystal, and the semilocal search for the defect's structures."]}}